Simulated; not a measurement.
{"formula": "SiC", "space_group": "P6_3mc", "property": "a dopant's or impurity's charge states, levels and formation energy", "of": {"defect": "W on C's site", "site": ["C", "2b", "1/3", "2/3", 0.4381]}, "series": ["Guests on C's site in SiC (P6_3mc)", "W on C's site in different crystals"], "results": {"r²SCAN": {"method": {"name": "r²SCAN supercell at one k-point, searched from several starting structures in PBEsol, corrected for its size, and set against HSE06's band edges, with the energies of the states that are stable or nearly so from a larger supercell of 184 atoms", "program": "VASP 6.6.1 for the supercells and the alignment of the band edges, and our DFT code for the host's permittivities, gap in HSE06 and competing phases, with our own scripts for the search, the relaxations and the size correction", "known_error": "As it's run here, against 33 measured levels of 4d and 5d metals on a site (21 in Si or Ge), this method was 0.18 eV off on average, or 14% of the gap (35% at worst), and mostly too high, where guessing mid-gap is 26% off. Any that it didn't find in the gap (5) count as at its edge. That passed our mark. The tests of the method as it's run here weren't blind: the calculation, and our rules for which values count, were refined after results on those cases had been seen, though nothing was fitted to them. Formation energies were checked only for 8 interstitial 3d metals in Si, and were 0.43 eV (16%) from measured ones on average, and mostly too low.", "formation_energies": "They are VASP's, all lowered by 0.09 eV, which is our DFT code's difference from it on single points at a charge of +1, each with its own elements. That is because VASP's PAW files here are lighter."}, "values": {"host_band_gap_in_HSE06_eV": 3.14, "stable_charges": [3, 2, 1, 0, -1], "transition_levels": [{"charges": "+3/+2", "above_valence_band_eV": 0.75, "below_conduction_band_eV": 2.39}, {"charges": "+2/+1", "above_valence_band_eV": 1.3, "below_conduction_band_eV": 1.83}, {"charges": "+1/0", "above_valence_band_eV": 1.87, "below_conduction_band_eV": 1.27}, {"charges": "0/-1", "above_valence_band_eV": 2.99, "below_conduction_band_eV": 0.15}], "formation_energy_with_fermi_level_at_valence_band_top_eV": {"+4": 5.55, "+3": 5.48, "+2": 6.23, "+1": 7.54, "0": 9.41, "-1": 12.4, "-2": 15.72}, "formation_energy_with_fermi_level_in_mid_gap_eV": 9.11, "growth_for_these_energies": {"favours_the_defect": "most", "chemical_potentials_from_elements_at_0_K_eV": {"W": -0.15, "C": -0.2}, "in_equilibrium_with": ["solid WC from the Materials Project", "solid WSi₂ from the Materials Project"]}, "unpaired_electrons": {"+3": 1, "+2": 0, "+1": 1, "0": 0, "-1": 1}, "capture_of_a_carrier": {"charge_before": 2, "captures": "electron", "zero_phonon_line_eV": 1.83, "relaxation_energy_eV": 0.78, "mean_phonon_energy_meV": 36, "huang_rhys_factor": 21.3, "classical_barrier_to_nonradiative_capture_eV": 0.36, "emission_peak_if_radiative_eV": 1.06, "emission_width_at_300_K_eV": 0.51}}, "bader_charges": {"method": "Bader's partition of r²SCAN's density in our DFT code, on VASP's structures and spins, in units of e. They are usually much smaller than formal charges.", "by_the_cell's_charge": {"+3": {"guest": 0.23, "atom_that_it_replaces": -2.89, "nearest_neighbours": [{"element": "Si", "count": 5, "mean_charge": 2.55, "in_the_perfect_crystal": 2.89}, {"element": "C", "count": 4, "mean_charge": -2.69, "in_the_perfect_crystal": -2.89}]}, "+2": {"guest": -0.04, "atom_that_it_replaces": -2.89, "nearest_neighbours": [{"element": "Si", "count": 6, "mean_charge": 2.6, "in_the_perfect_crystal": 2.89}, {"element": "C", "count": 4, "mean_charge": -2.73, "in_the_perfect_crystal": -2.89}]}, "+1": {"guest": -0.48, "atom_that_it_replaces": -2.89, "nearest_neighbours": [{"element": "Si", "count": 5, "mean_charge": 2.6, "in_the_perfect_crystal": 2.89}, {"element": "C", "count": 4, "mean_charge": -2.76, "in_the_perfect_crystal": -2.89}]}, "0": {"guest": -0.69, "atom_that_it_replaces": -2.89, "nearest_neighbours": [{"element": "Si", "count": 4, "mean_charge": 2.28, "in_the_perfect_crystal": 2.89}, {"element": "C", "count": 4, "mean_charge": -2.78, "in_the_perfect_crystal": -2.89}]}, "−1": {"guest": -0.51, "atom_that_it_replaces": -2.89, "nearest_neighbours": [{"element": "Si", "count": 6, "mean_charge": 2.37, "in_the_perfect_crystal": 2.89}, {"element": "C", "count": 4, "mean_charge": -2.81, "in_the_perfect_crystal": -2.89}]}}}, "second_code": {"method": "Our DFT code repeated the stable states in r²SCAN as single points on VASP's structures and spins, with its own PAW files and its own energies of the elements. It then searched each for a lower electronic state, with the spin free and the atoms held. The structures, the band edges, any change in a larger supercell and any hydrogen-like estimate are taken from the first calculation, so those aren't checked.", "levels_above_valence_band": {"(+3/+2)": {"VASP_eV": 0.75, "dft_eV": 0.77, "difference_as_percent_of_the_gap": 0.5}, "(+2/+1)": {"VASP_eV": 1.3, "dft_eV": 1.32, "difference_as_percent_of_the_gap": 0.6}, "(+1/0)": {"VASP_eV": 1.87, "dft_eV": 1.87, "difference_as_percent_of_the_gap": 0.0}, "(0/−1)": {"VASP_eV": 2.99, "dft_eV": 2.99, "difference_as_percent_of_the_gap": 0.1}}, "formation_energy_from_the_elements_in_mid_gap": {"VASP_eV": 9.24, "dft_eV": 9.16, "difference_as_percent": -0.9}, "search_by_charge": {"+3": "It found no state more than 0.05 eV lower.", "+2": "It found no state more than 0.05 eV lower.", "+1": "It found no state more than 0.05 eV lower.", "0": "It found no state more than 0.05 eV lower.", "−1": "It found no state more than 0.05 eV lower."}}, "g0w0": {"method": "Our DFT code ran G₀W₀ from r²SCAN, without spin–orbit coupling, on the host's own cell, with a k-mesh of 6×6×2, and on the defect's closed shells, with the supercell's 96 sites and one k-point. A closed shell's quasiparticle gives the level with the atoms held, and our own code corrects that for the cell's size, taking its charge as a point. VASP's energy of the relaxation that follows is added where an electron leaves, and subtracted where one arrives. A level that takes several electrons at once is the mean of its steps. These levels weren't converged in the cell's size or checked against measurements, and a d or f level can depend strongly on the functional from which G₀W₀ starts.", "host's_gap_eV": 3.47, "levels": {"(+3/+2)": {"r²SCAN's_level_as_percent_of_HSE06's_gap": 24, "G₀W₀'s_level_above_its_valence_band_eV": 0.71, "as_percent_of_its_gap": 21, "steps": [{"from_charge": 2, "to_charge": 3, "G₀W₀'s_level_with_the_atoms_held_eV": 0.32, "r²SCAN's_relaxation_energy_eV": 0.32, "change_in_a_larger_supercell_eV": 0.08}]}, "(+2/+1)": {"r²SCAN's_level_as_percent_of_HSE06's_gap": 42, "G₀W₀'s_level_above_its_valence_band_eV": 1.34, "as_percent_of_its_gap": 39, "steps": [{"from_charge": 2, "to_charge": 1, "G₀W₀'s_level_with_the_atoms_held_eV": 2.15, "r²SCAN's_relaxation_energy_eV": 0.78, "change_in_a_larger_supercell_eV": -0.03}]}, "(+1/0)": {"r²SCAN's_level_as_percent_of_HSE06's_gap": 60, "G₀W₀'s_level_above_its_valence_band_eV": 1.9, "as_percent_of_its_gap": 55, "steps": [{"from_charge": 0, "to_charge": 1, "G₀W₀'s_level_with_the_atoms_held_eV": 1.62, "r²SCAN's_relaxation_energy_eV": 0.2, "change_in_a_larger_supercell_eV": 0.08}]}, "(0/−1)": {"r²SCAN's_level_as_percent_of_HSE06's_gap": 95, "G₀W₀'s_level_above_its_valence_band_eV": 3.16, "as_percent_of_its_gap": 91, "steps": [{"from_charge": 0, "to_charge": -1, "G₀W₀'s_level_with_the_atoms_held_eV": 3.49, "r²SCAN's_relaxation_energy_eV": 0.32, "change_in_a_larger_supercell_eV": -0.01}]}}}}, "HSE06": {"method": {"name": "HSE06 supercell at one k-point, with the atoms relaxed from where r²SCAN left them after a search in PBEsol, and corrected for its size, with r²SCAN's changes of energy in a larger supercell of 184 atoms", "program": "Our DFT code, after the semilocal runs in VASP 6.6.1, with our own scripts for the search, the relaxations and the size correction", "known_error": "As it's run here, against 33 measured levels of 4d and 5d metals on a site (21 in Si or Ge), this method was 0.12 eV off on average, or 10% of the gap (32% at worst), and mostly too high, where guessing mid-gap is 26% off. Any that it didn't find in the gap (6) count as at its edge. That passed our mark. The tests of the method as it's run here weren't blind: the calculation, and our rules for which values count, were refined after results on those cases had been seen, though nothing was fitted to them."}, "values": {"host_band_gap_eV": 3.14, "stable_charges": [3, 2, 1, 0, -1], "transition_levels": [{"charges": "+3/+2", "above_valence_band_eV": 0.62, "below_conduction_band_eV": 2.52}, {"charges": "+2/+1", "above_valence_band_eV": 1.25, "below_conduction_band_eV": 1.89}, {"charges": "+1/0", "above_valence_band_eV": 1.75, "below_conduction_band_eV": 1.39}, {"charges": "0/-1", "above_valence_band_eV": 2.99, "below_conduction_band_eV": 0.15}], "capture_of_a_carrier": {"charge_before": 0, "captures": "hole", "zero_phonon_line_eV": 1.75, "relaxation_energy_eV": 0.24, "mean_phonon_energy_meV": 88, "huang_rhys_factor": 2.7, "classical_barrier_to_nonradiative_capture_eV": 2.4, "emission_peak_if_radiative_eV": 1.51, "emission_width_at_300_K_eV": 0.35}}}, "DD-RSH-CAM": {"method": {"name": "DD-RSH-CAM supercell at one k-point, with the atoms relaxed from where r²SCAN left them after a search in PBEsol, and corrected for its size, with r²SCAN's changes of energy in a larger supercell of 184 atoms", "program": "Our DFT code, after the semilocal runs in VASP 6.6.1, with our own scripts for the search, the relaxations and the size correction", "known_error": "As it's run here, against 31 measured levels of 4d and 5d metals on a site (21 in Si or Ge), this method was 0.17 eV off on average, or 13% of the gap (32% at worst), and mostly too high, where guessing mid-gap is 25% off. Any that it didn't find in the gap (6) count as at its edge. That passed our mark. It gave no value for 2 more. The tests of the method as it's run here weren't blind: the calculation, and our rules for which values count, were refined after results on those cases had been seen, though nothing was fitted to them."}, "values": {"host_band_gap_eV": 3.34, "stable_charges": [3, 2, 1, 0, -1], "transition_levels": [{"charges": "+3/+2", "above_valence_band_eV": 0.74, "below_conduction_band_eV": 2.59}, {"charges": "+2/+1", "above_valence_band_eV": 1.4, "below_conduction_band_eV": 1.94}, {"charges": "+1/0", "above_valence_band_eV": 1.87, "below_conduction_band_eV": 1.46}, {"charges": "0/-1", "above_valence_band_eV": 3.09, "below_conduction_band_eV": 0.25}], "capture_of_a_carrier": {"charge_before": 0, "captures": "hole", "zero_phonon_line_eV": 1.87, "relaxation_energy_eV": 0.24, "mean_phonon_energy_meV": 87, "huang_rhys_factor": 2.8, "classical_barrier_to_nonradiative_capture_eV": 2.8, "emission_peak_if_radiative_eV": 1.63, "emission_width_at_300_K_eV": 0.35}}}}, "agreement": "The functionals r²SCAN, HSE06 and DD-RSH-CAM agree that this defect can turn positive (a donor level) or negative (an acceptor level), and that it is stable at a charge of +3, +2, +1, 0 and −1. A level counts here however deep it is, and needn't dope the crystal. Of the levels that can be compared, (+3/+2) differs most: r²SCAN, HSE06 and DD-RSH-CAM put it 24%, 20% and 22% of the way up their gaps, and differ by 4% of the gap. These results aren't independent: the hybrids start from r²SCAN's structures and spins, or from each other's, and try no other charge, and r²SCAN takes HSE06's band edges.", "formation_energy_from_the_elements_in_mid_gap": {"about": "The guest comes from its element at 0 K, and any atom that it replaces returns to its own, so no compound limits their chemical potentials. The Fermi level is in the middle of HSE06's gap, and each method has its own lowest charge there. The elements have r²SCAN's structures and magnetic orders in each method, but for weak moments and moves worth under 0.05 eV, and any change that r²SCAN found in a larger supercell is added in each. Unless it's noted otherwise, the r²SCAN and rev-vdW-DF2 values are VASP's, shifted by our DFT code's difference from it on single points in r²SCAN. The HSE06 value comes from the same code and supercells as its levels, with no dispersion forces. The rev-vdW-DF2 value comes from single points in VASP on r²SCAN's structures and spins, at each charge within 0.5 eV of the lowest in r²SCAN. HSE06's and rev-vdW-DF2's formation energies haven't been checked against measurements. HSE06's value rests on elemental W, and a hybrid is poorly suited to a metal with partly filled d bands.", "r²SCAN": {"program": "VASP, shifted towards our DFT code", "charge": 1, "energy_eV": 9.16}, "HSE06": {"program": "our DFT code", "charge": 1, "energy_eV": 9.02, "by_charge_with_fermi_level_at_valence_band_top_eV": {"+3": 5.58, "+2": 6.2, "+1": 7.45, "0": 9.2, "−1": 12.19}}, "rev-vdW-DF2": {"program": "VASP, shifted towards our DFT code", "charge": 1, "energy_eV": 8.9}, "agreement": {"on_the_sign": "they agree", "spread_eV": 0.26, "spread_as_percent_of_the_mean_size": 3}}, "explaining_quantities": {"about": "These are for the first supercell, and the charges that came out stable, except those whose energy is only an estimate. Each functional relaxes from the last one's structure, and stops once it's predicted to gain under 8 meV more (16 in r²SCAN, after its first step), so distances may be a few hundredths of an Å off its own minimum, or still the last one's. One k-point can split bonds that should be equal, by as much as 6% for a soft centre in a narrow gap, and so a splitting of that size doesn't show a real distortion. A guest's move off its site may be false too. Orbitals are Kohn–Sham ones at the supercell's one k-point, which misses the band edges, and count from that functional's own valence-band top with no correction for the cell's charge, so they aren't transition levels. The nearest atoms needn't all be bonded.", "host_band_edges_on_r²SCAN's_structure_with_the_mean_potentials_aligned": {"r²SCAN": {"valence_band_top_eV": 0.0, "conduction_band_bottom_eV": 2.61}, "HSE06": {"valence_band_top_eV": -0.48, "conduction_band_bottom_eV": 2.66}}, "host_static_permittivity_in_r²SCAN_principal_values": [9.8, 9.8, 10.4], "r²SCAN": {"moments_and_shares": "within VASP's atomic spheres", "nearest_atoms_of_the_replaced_atom_Å": {"Si": [1.88, 1.88, 1.88, 1.89]}, "by_charge": {"+3": {"nearest_atoms_Å": {"C": [2.17, 2.17, 2.4, 2.4], "Si": [2.25, 2.36, 2.36, 2.46, 2.46, 2.67]}, "guest_off_its_site_Å": 1.59, "largest_move_of_a_host_atom_Å": 0.45, "the_cell's_moment_μB": 1, "moment_on_the_guest_μB": 0.62, "highest_filled_orbital": {"eV": 0.27, "percent_on_the_guest": 62}, "lowest_empty_orbital": {"eV": 1.23, "percent_on_the_guest": 70}}, "+2": {"nearest_atoms_Å": {"C": [2.22, 2.22, 2.41, 2.41], "Si": [2.22, 2.32, 2.32, 2.48, 2.48, 2.69]}, "guest_off_its_site_Å": 1.53, "largest_move_of_a_host_atom_Å": 0.48, "the_cell's_moment_μB": 0, "highest_filled_orbital": {"eV": 0.8, "percent_on_the_guest": 68}, "lowest_empty_orbital": {"eV": 2.0, "percent_on_the_guest": 60}}, "+1": {"nearest_atoms_Å": {"Si": [2.23, 2.27, 2.27, 2.7, 2.7, 2.76], "C": [2.33, 2.33, 2.55, 2.55]}, "guest_off_its_site_Å": 1.12, "largest_move_of_a_host_atom_Å": 0.53, "the_cell's_moment_μB": 1, "moment_on_the_guest_μB": 0.65, "highest_filled_orbital": {"eV": 0.8, "percent_on_the_guest": 57}, "lowest_empty_orbital": {"eV": 1.62, "percent_on_the_guest": 71}}, "0": {"nearest_atoms_Å": {"Si": [2.22, 2.24, 2.24, 2.65, 2.71, 2.71], "C": [2.34, 2.34, 2.58, 2.58]}, "guest_off_its_site_Å": 1.08, "largest_move_of_a_host_atom_Å": 0.51, "the_cell's_moment_μB": 0, "highest_filled_orbital": {"eV": 1.37, "percent_on_the_guest": 72}, "lowest_empty_orbital": {"eV": 2.66, "percent_on_the_guest": 19}}, "-1": {"nearest_atoms_Å": {"Si": [2.25, 2.25, 2.25, 2.65, 2.69, 2.69], "C": [2.37, 2.37, 2.54, 2.54]}, "guest_off_its_site_Å": 1.09, "largest_move_of_a_host_atom_Å": 0.63, "the_cell's_moment_μB": 1, "moment_on_the_guest_μB": 0.07, "highest_filled_orbital": {"eV": 2.05, "percent_on_the_guest": 26}, "lowest_empty_orbital": {"eV": 2.73, "percent_on_the_guest": 17}}}}, "HSE06": {"moments_and_shares": "Hirshfeld's and Voronoi's, in our DFT code", "nearest_atoms_of_the_replaced_atom_Å": {"Si": [1.88, 1.88, 1.88, 1.89]}, "by_charge": {"+3": {"nearest_atoms_Å": {"C": [2.16, 2.16, 2.38, 2.38], "Si": [2.25, 2.36, 2.36, 2.46, 2.46, 2.67]}, "guest_off_its_site_Å": 1.6, "largest_move_of_a_host_atom_Å": 0.45, "the_cell's_moment_μB": 1, "moment_on_the_guest_μB": 0.55, "highest_filled_orbital": {"eV": 0.29, "percent_on_the_guest": 37}, "lowest_empty_orbital": {"eV": 1.91, "percent_on_the_guest": 39}}, "+2": {"nearest_atoms_Å": {"C": [2.21, 2.21, 2.38, 2.38], "Si": [2.22, 2.32, 2.32, 2.48, 2.48, 2.7]}, "guest_off_its_site_Å": 1.54, "largest_move_of_a_host_atom_Å": 0.48, "the_cell's_moment_μB": 0, "highest_filled_orbital": {"eV": 0.83, "percent_on_the_guest": 40}, "lowest_empty_orbital": {"eV": 2.7, "percent_on_the_guest": 24}}, "+1": {"nearest_atoms_Å": {"Si": [2.22, 2.27, 2.27, 2.72, 2.72, 2.73], "C": [2.33, 2.33, 2.56, 2.56]}, "guest_off_its_site_Å": 1.1, "largest_move_of_a_host_atom_Å": 0.53, "the_cell's_moment_μB": 1, "moment_on_the_guest_μB": 0.6, "highest_filled_orbital": {"eV": 0.81, "percent_on_the_guest": 31}, "lowest_empty_orbital": {"eV": 2.27, "percent_on_the_guest": 38}}, "0": {"nearest_atoms_Å": {"Si": [2.21, 2.23, 2.24, 2.64, 2.72, 2.72], "C": [2.34, 2.34, 2.58, 2.58]}, "guest_off_its_site_Å": 1.07, "largest_move_of_a_host_atom_Å": 0.5, "the_cell's_moment_μB": 0, "highest_filled_orbital": {"eV": 1.39, "percent_on_the_guest": 42}, "lowest_empty_orbital": {"eV": 3.23, "percent_on_the_guest": 6}}, "-1": {"nearest_atoms_Å": {"Si": [2.25, 2.25, 2.25, 2.64, 2.7, 2.7], "C": [2.36, 2.36, 2.53, 2.53]}, "guest_off_its_site_Å": 1.09, "largest_move_of_a_host_atom_Å": 0.62, "the_cell's_moment_μB": 1, "moment_on_the_guest_μB": 0.07, "highest_filled_orbital": {"eV": 2.38, "percent_on_the_guest": 8}, "lowest_empty_orbital": {"eV": 3.28, "percent_on_the_guest": 5}}}}, "DD-RSH-CAM": {"moments_and_shares": "Hirshfeld's and Voronoi's, in our DFT code", "nearest_atoms_of_the_replaced_atom_Å": {"Si": [1.88, 1.88, 1.88, 1.89]}, "by_charge": {"+3": {"nearest_atoms_Å": {"C": [2.16, 2.16, 2.38, 2.38], "Si": [2.25, 2.36, 2.36, 2.46, 2.46, 2.67]}, "guest_off_its_site_Å": 1.6, "largest_move_of_a_host_atom_Å": 0.45, "the_cell's_moment_μB": 1, "moment_on_the_guest_μB": 0.56, "highest_filled_orbital": {"eV": 0.23, "percent_on_the_guest": 36}, "lowest_empty_orbital": {"eV": 2.18, "percent_on_the_guest": 38}}, "+2": {"nearest_atoms_Å": {"C": [2.21, 2.21, 2.39, 2.39], "Si": [2.22, 2.32, 2.32, 2.48, 2.48, 2.69]}, "guest_off_its_site_Å": 1.54, "largest_move_of_a_host_atom_Å": 0.47, "the_cell's_moment_μB": 0, "highest_filled_orbital": {"eV": 0.79, "percent_on_the_guest": 39}, "lowest_empty_orbital": {"eV": 2.97, "percent_on_the_guest": 22}}, "+1": {"nearest_atoms_Å": {"Si": [2.23, 2.27, 2.27, 2.71, 2.71, 2.74], "C": [2.3, 2.3, 2.55, 2.55]}, "guest_off_its_site_Å": 1.12, "largest_move_of_a_host_atom_Å": 0.53, "the_cell's_moment_μB": 1, "moment_on_the_guest_μB": 0.59, "highest_filled_orbital": {"eV": 0.87, "percent_on_the_guest": 32}, "lowest_empty_orbital": {"eV": 2.53, "percent_on_the_guest": 36}}, "0": {"nearest_atoms_Å": {"Si": [2.21, 2.23, 2.24, 2.65, 2.72, 2.72], "C": [2.33, 2.34, 2.58, 2.58]}, "guest_off_its_site_Å": 1.08, "largest_move_of_a_host_atom_Å": 0.5, "the_cell's_moment_μB": 0, "highest_filled_orbital": {"eV": 1.36, "percent_on_the_guest": 41}, "lowest_empty_orbital": {"eV": 3.46, "percent_on_the_guest": 5}}, "-1": {"nearest_atoms_Å": {"Si": [2.25, 2.25, 2.25, 2.65, 2.7, 2.7], "C": [2.35, 2.36, 2.53, 2.53]}, "guest_off_its_site_Å": 1.09, "largest_move_of_a_host_atom_Å": 0.62, "the_cell's_moment_μB": 1, "moment_on_the_guest_μB": 0.07, "highest_filled_orbital": {"eV": 2.37, "percent_on_the_guest": 8}, "lowest_empty_orbital": {"eV": 3.5, "percent_on_the_guest": 5}}}}}, "structure": {"host": {"relaxed_in": "r²SCAN", "relaxed_by": "our DFT code", "cell": {"a": 3.078, "c": 10.077}, "sites": [["Si", "2a", 0, 0, 0], ["Si", "2b", "1/3", "2/3", 0.2501], ["C", "2a", 0, 0, 0.1874], ["C", "2b", "1/3", "2/3", 0.4381]], "starting_structure": "a calculated one from the Alexandria database"}, "defect_in_r²SCAN": {"supercell_vectors_Å": [[0.0, 0.0, 10.077], [9.233, 5.331, 0.0], [0.0, 10.662, 0.0]], "the_16_nearest_atoms_from_the_guest_by_charge_Å": {"+3": [["C", -1.56, 1.31, 0.74], ["C", 1.56, 1.31, 0.75], ["Si", 0.0, -1.67, -1.51], ["Si", 1.74, -0.51, 1.51], ["Si", -1.74, -0.5, 1.51], ["C", -1.54, -0.53, -1.76], ["C", 1.55, -0.53, -1.76], ["Si", -1.65, 1.34, -1.24], ["Si", 1.66, 1.34, -1.24], ["Si", 0.0, 2.26, 1.44], ["C", 0.0, 2.12, -1.75], ["Si", 0.0, -3.21, 1.35], ["C", -3.15, -1.41, 0.76], ["C", 3.15, -1.41, 0.76], ["Si", -3.1, -1.43, -1.13], ["Si", 3.11, -1.43, -1.13]], "+2": [["C", -1.99, 0.66, 0.73], ["C", -0.43, -2.05, 0.73], ["Si", 1.37, 0.79, -1.56], ["Si", 1.23, -1.26, 1.51], ["Si", -0.48, 1.69, 1.51], ["C", -0.38, 1.59, -1.77], ["C", 1.19, -1.13, -1.77], ["Si", -2.04, 0.73, -1.21], ["Si", -0.39, -2.13, -1.21], ["Si", -1.98, -1.15, 1.42], ["C", -1.89, -1.09, -1.76], ["Si", 2.64, 1.53, 1.3], ["C", -0.42, 3.39, 0.76], ["C", 2.73, -2.06, 0.76], ["Si", -0.38, 3.37, -1.13], ["Si", 2.73, -2.02, -1.13]], "+1": [["Si", 1.08, 0.62, -1.85], ["Si", -0.81, 1.61, 1.37], ["Si", 0.99, -1.51, 1.37], ["C", -2.22, 0.49, 0.5], ["C", -0.69, -2.17, 0.5], ["C", -0.66, 1.41, -2.02], ["C", 0.89, -1.28, -2.02], ["Si", -2.25, 0.49, -1.41], ["Si", -0.7, -2.2, -1.41], ["Si", 2.22, 1.28, 1.01], ["Si", -2.25, -1.3, 1.17], ["C", -2.23, -1.29, -2.03], ["C", -0.72, 3.26, 0.54], ["C", 2.47, -2.26, 0.54], ["Si", -0.67, 3.19, -1.36], ["Si", 2.43, -2.18, -1.36]], "0": [["Si", 1.05, 0.61, -1.85], ["Si", -0.83, 1.61, 1.32], ["Si", 0.98, -1.53, 1.32], ["C", -2.24, 0.47, 0.48], ["C", -0.71, -2.18, 0.48], ["C", -0.69, 1.41, -2.05], ["C", 0.87, -1.3, -2.05], ["Si", 2.14, 1.23, 0.97], ["Si", -2.25, 0.47, -1.44], ["Si", -0.72, -2.18, -1.44], ["Si", -2.27, -1.31, 1.13], ["C", -2.26, -1.31, -2.07], ["C", -0.76, 3.27, 0.51], ["C", 2.46, -2.29, 0.5], ["C", -0.76, 1.43, 3.14], ["C", 0.86, -1.37, 3.13]], "-1": [["Si", 0.99, 0.57, -1.94], ["Si", -0.84, 1.58, 1.37], ["Si", 0.95, -1.52, 1.37], ["C", -2.26, 0.45, 0.54], ["C", -0.73, -2.19, 0.54], ["C", -0.76, 1.41, -1.97], ["C", 0.85, -1.37, -1.97], ["Si", 2.12, 1.22, 1.02], ["Si", -2.27, 0.45, -1.37], ["Si", -0.74, -2.19, -1.37], ["Si", -2.29, -1.32, 1.19], ["C", -2.29, -1.33, -2.02], ["C", -0.78, 3.26, 0.58], ["C", 2.44, -2.31, 0.58], ["Si", -0.74, 3.16, -1.32], ["Si", 2.37, -2.22, -1.32]]}}}, "notes": {"on all the methods": ["Charges from +4 to −2 were calculated, in a supercell of 96 atoms whose images lie 10.1 Å apart. There, at one mean-value k-point, away from Γ, VASP relaxed 173 defect structures with PBEsol, and then, with r²SCAN, the best at each charge that the defect held. A relaxation stops, often at its first step in the second functional, once it is predicted to gain under 4 meV more in the first or 8 meV in the second (16 after its first step), and that gain is counted. One that runs out of steps may have up to 50 meV left. The size correction (after Kumagai and Oba) uses a static permittivity of 9.8 to 10.4 by axis. Of the structures in PBEsol, 84 began from random distortions on the reported site, at charges of +4, +3, +2, +1, 0, −1 and −2. Where PBEsol left other forms near the best there, the lowest few were relaxed in r²SCAN too. Last, five in PBEsol began from the best structure of a nearby charge. That stage, with its finds carried to nearby charges, lowered the first supercell's own state by 0.15 eV at −2. Each of two sites of C had its own search through the charges. The numbers here are for the site C2, on which the defect costs least in r²SCAN, to within 0.05 eV, at a charge of 0.", "The levels on the other site are only for information, and are from r²SCAN's energies in the first supercell, counted from HSE06's valence-band top. On C1 it costs 0.15 eV less in mid-gap, and has (+2/+1) at 1.47 eV; (+1/0) at 2.08 eV; (0/−1) at 2.88 eV.", "Only the nearest neighbours are listed, so longer bonds may be left out.", "An element's sites are numbered in the order in which the structure lists them.", "Every value leaves out spin–orbit coupling, which in r²SCAN hardly changes the host's gap. It is strong in the 5d shell of W, so any level or spin that involves that shell is less sure.", "The host was relaxed with its symmetry kept. On a coarser k-mesh that both codes took, VASP's gap with the supercell's PAW files differs from our DFT code's in HSE06 by +0.004 eV (+0.1%), and in DD-RSH-CAM by +0.027 eV (+0.8%).", "DD-RSH-CAM's share of exact exchange comes from the electronic permittivity in r²SCAN, and wasn't made self-consistent. Fitted to the screening in the random-phase approximation on r²SCAN's bands, its inverse range is 1.45 Å⁻¹.", "The search can still miss a lower structure. In 91 settled defects of a random sample, twelve further random starting structures at each charge that they held lowered the least energy at some Fermi level by over 0.1 eV in 11, in r²SCAN's first supercell. The median of those falls was 0.4 eV (17% of the gap), and the largest 1.9 eV. Counting unstable charges too, 27 of 424 states fell by over 0.1 eV. This record's values include no such further random structures.", "At a charge of −2, the stage with random starts replaced the search's earlier state, for a gain of under 0.5 eV. That earlier state didn't go on to any larger supercell or hybrid, where it could be the lower. ", "To scale any error here, 0.1 eV is 3.2% of this crystal's gap in HSE06. The tests and other runs of ours that the methods' notes cite mostly used earlier builds of the programs."], "on r²SCAN": ["Aligned by the mean electrostatic potential, HSE06's valence-band top lies 0.48 eV below r²SCAN's, and its conduction-band bottom 0.05 eV above r²SCAN's, whose gap is 2.61 eV with the supercell's settings. Unless it is said below, a deep level stays put while those edges move, so its depth changes by that edge's shift.", "With r²SCAN, VASP also relaxed the states that are stable or nearly so in a larger supercell, of 184 atoms whose images lie 13.0 Å apart, and corrected them likewise. That changed their energies by −0.10 eV at +4, −0.06 eV at +3, +0.01 eV at +2, −0.02 eV at +1, +0.06 eV at 0, +0.05 eV at −1 and +0.02 eV at −2. The results include those changes, while the structures and the relaxation that follows a capture are the first cell's. Any other charge takes the change of the nearest one that was repeated. Counting from the valence-band top, the first cell alone gave (+3/+2) at 0.67 eV; (+2/+1) at 1.34 eV; (+1/0) at 1.79 eV; (0/−1) at 3.00 eV.", "At a charge of +2, it has 6 Si at 2.22 to 2.69 Å and 4 C at 2.22 to 2.41 Å, where C had 4 Si at 1.89 Å (of which 1 Si is now 3.32 Å away), and lies 1.5 Å off the site. At a charge of +1, with one unpaired electron and 81% of the atoms' spin on one W, it has 5 Si at 2.23 to 2.70 Å and 4 C at 2.33 to 2.55 Å, where C had 4 Si at 1.89 Å (of which 1 Si is now 2.76 Å away), and lies 1.1 Å off the site. At a charge of +3, with one unpaired electron and 75% of the atoms' spin on one W, it has 4 C at 2.17 to 2.40 Å and 5 Si at 2.25 to 2.46 Å, where C had 4 Si at 1.89 Å (of which 1 Si is now 3.49 Å away), and lies 1.6 Å off the site. At a charge of 0, it has 4 Si at 2.22 to 2.65 Å and 4 C at 2.34 to 2.58 Å, where C had 4 Si at 1.89 Å, and lies 1.1 Å off the site. At a charge of −1, with one unpaired electron and 39% of the atoms' spin on one Si and one W, it has 6 Si at 2.25 to 2.69 Å and 4 C at 2.37 to 2.54 Å, where C had 4 Si at 1.89 Å, and lies 1.1 Å off the site.", "At a charge of +2 the defect can capture an electron from the conduction-band bottom, which frees 1.83 eV. The atoms then move, by 5.6 amu^½ Å in mass-weighted distance, and give 0.78 eV to phonons, so the emission peaks at 1.06 eV. Of that relaxation, 0.08 eV is the correction for the cell's size, mostly for the ions' polarisation beyond it. The motion and its forces are only those within the cell. By the forces that set off that motion, the phonons' mean energy is 36 meV, and so the Huang–Rhys factor is 21. That makes the band 0.40 eV wide at half its height in the cold, and 0.51 eV at 300 K. The two states' parabolas cross 0.36 eV up, which is the classical barrier to capture without light. Any error in HSE06's gap passes into these energies. Stiff modes rule the phonons' mean energy, so the Huang–Rhys factor is a lower bound. This isn't the light of a transition within W's own d or f shells, which wasn't calculated. In our tests of an earlier version of this method in GaN, emission peaks were 0.15 to 0.9 eV too low, or 4 to 26% of its gap.", "Where W has a partly filled d or f shell, its levels are less sure, since r²SCAN misplaces such a shell.", "The supercell's shape and volume were held, and the strain around this W reaches its images, so the formation energies may be too high or too low.", "The size correction reaches 3.1 eV in the first supercell, so the energy at a charge of +4 and +3 is less sure. HSE06 often makes so wide a gap too narrow, by a few tenths of an eV or, in the widest, by over 2 eV, so levels may lie further from one edge or both than is given, and one just inside the true gap may be missed. The edges' error also passes into the formation energies of charged states, and of those with a shallow or localised carrier.", "The chemical potentials rest on energies at 0 K in r²SCAN, by our DFT code, of the elements, the host and any competing phases, each relaxed within its symmetry and searched for lower magnetic states in small cells. Those phases were picked from lists of known and predicted crystals by earlier calculations and learned potentials' estimates, so one may have been missed. Unmeasured cells that seem to be only the host with a little of the guest weren't counted."], "on HSE06": ["Our DFT code then relaxed the perfect cell and eight of the defect's structures in HSE06, on the same lattice. The perfect cell's atoms hardly moved. The valence-band top and the gap of 3.14 eV are HSE06's by our DFT code for the crystal's own cell, whose atoms were relaxed likewise, but on a k-mesh and with its symmetry kept. That hardly changed the gap.", "At each structure's end our DFT code searched for a lower electronic state, with the net spin free. The atoms were held in that search, so it can miss a state that is lower only once they have moved. For the states that count it found none more than 0.03 eV lower.", "With r²SCAN, VASP also relaxed the states that are stable or nearly so in a larger supercell, of 184 atoms whose images lie 13.0 Å apart, and corrected them likewise. That changed their energies by −0.10 eV at +4, −0.06 eV at +3, +0.01 eV at +2, −0.02 eV at +1, +0.06 eV at 0, +0.05 eV at −1 and +0.02 eV at −2. HSE06 wasn't run in that cell, and its energies at those charges are given the same changes. Any other charge takes the change of the nearest one that was repeated.", "As the Fermi level rises through the gap, the defect's charge goes from +3 to +2, then +1, then 0, then −1. (+3/+2) lies 0.62 eV above the valence-band top and 2.52 eV below the conduction-band bottom. (+2/+1) lies 1.25 eV above the valence-band top and 1.89 eV below the conduction-band bottom. (+1/0) lies 1.75 eV above the valence-band top and 1.39 eV below the conduction-band bottom. (0/−1) lies 2.99 eV above the valence-band top and 0.15 eV below the conduction-band bottom.", "Counting from the valence-band top, the study from r²SCAN's energies, in the same gap, has (+3/+2) at 0.75 eV; (+2/+1) at 1.31 eV; (+1/0) at 1.87 eV; (0/−1) at 2.99 eV.", "At a charge of +2, it has 4 C at 2.21 to 2.38 Å and 5 Si at 2.22 to 2.48 Å, where C had 4 Si at 1.89 Å (of which 1 Si is now 3.32 Å away), and lies 1.5 Å off the site. At a charge of +3, with one unpaired electron and 54% of the atoms' spin on one W, it has 4 C at 2.16 to 2.38 Å and 5 Si at 2.25 to 2.46 Å, where C had 4 Si at 1.89 Å (of which 1 Si is now 3.50 Å away), and lies 1.6 Å off the site. At a charge of +1, with one unpaired electron and 60% of the atoms' spin on one W, it has 3 Si at 2.22 to 2.27 Å and 4 C at 2.33 to 2.56 Å, where C had 4 Si at 1.89 Å (of which 1 Si is now 2.73 Å away), and lies 1.1 Å off the site. At a charge of 0, it has 4 Si at 2.21 to 2.64 Å and 4 C at 2.34 to 2.58 Å, where C had 4 Si at 1.89 Å, and lies 1.1 Å off the site. At a charge of −1, with one unpaired electron, it has 6 Si at 2.25 to 2.70 Å and 4 C at 2.36 to 2.53 Å, where C had 4 Si at 1.89 Å, and lies 1.1 Å off the site.", "The defect's own relaxation in HSE06 gained 0.02 eV at +4, 0.02 eV at +3, 0.01 eV at +2, 0.02 eV at +1, 0.01 eV at 0, 0.01 eV at −1 and 0.01 eV at −2.", "At a charge of 0 the defect can capture a hole from the valence-band top, which frees 1.75 eV. The atoms then move, by 0.7 amu^½ Å in mass-weighted distance, and give 0.24 eV to phonons, so the emission peaks at 1.51 eV. Of that relaxation, 0.10 eV is the correction for the cell's size, mostly for the ions' polarisation beyond it. The motion and its forces are only those within the cell. By the forces that set off that motion, the phonons' mean energy is 88 meV, and so the Huang–Rhys factor is 2.7. That makes the band 0.34 eV wide at half its height in the cold, and 0.35 eV at 300 K. The two states' parabolas cross 2.4 eV up, which is the classical barrier to capture without light. Any error in HSE06's gap passes into these energies. Stiff modes rule the phonons' mean energy, so the Huang–Rhys factor is a lower bound. This isn't the light of a transition within W's own d or f shells, which wasn't calculated. This hybrid's light, as it's calculated here, wasn't checked against measurement.", "Where W has a partly filled d or f shell, its levels are less sure, since its starting structures and spins come from semilocal functionals, and a hybrid too can misplace such a shell.", "HSE06 often makes so wide a gap too narrow, by a few tenths of an eV or, in the widest, by over 2 eV, so levels may lie further from one edge or both than is given, and one just inside the true gap may be missed."], "on DD-RSH-CAM": ["Our DFT code then relaxed the perfect cell and eight of the defect's structures in DD-RSH-CAM, on the same lattice. The perfect cell's atoms hardly moved. The valence-band top and the gap of 3.34 eV are DD-RSH-CAM's by our DFT code for the crystal's own cell, whose atoms were relaxed likewise, but on a k-mesh and with its symmetry kept. That hardly changed the gap. DD-RSH-CAM's share of exact exchange falls from 100% at short range to 15% at long range, which is the inverse of the crystal's electronic permittivity, and is half way between at 0.3 Å.", "At each structure's end our DFT code searched for a lower electronic state, with the net spin free. The atoms were held in that search, so it can miss a state that is lower only once they have moved. For the states that count it found none more than 0.03 eV lower.", "With r²SCAN, VASP also relaxed the states that are stable or nearly so in a larger supercell, of 184 atoms whose images lie 13.0 Å apart, and corrected them likewise. That changed their energies by −0.10 eV at +4, −0.06 eV at +3, +0.01 eV at +2, −0.02 eV at +1, +0.06 eV at 0, +0.05 eV at −1 and +0.02 eV at −2. DD-RSH-CAM wasn't run in that cell, and its energies at those charges are given the same changes. Any other charge takes the change of the nearest one that was repeated.", "As the Fermi level rises through the gap, the defect's charge goes from +3 to +2, then +1, then 0, then −1. (+3/+2) lies 0.74 eV above the valence-band top and 2.59 eV below the conduction-band bottom. (+2/+1) lies 1.40 eV above the valence-band top and 1.94 eV below the conduction-band bottom. (+1/0) lies 1.87 eV above the valence-band top and 1.46 eV below the conduction-band bottom. (0/−1) lies 3.09 eV above the valence-band top and 0.25 eV below the conduction-band bottom.", "Counting from the valence-band top, the study from r²SCAN's energies, in HSE06's gap of 3.1 eV, has (+3/+2) at 0.75 eV; (+2/+1) at 1.31 eV; (+1/0) at 1.87 eV; (0/−1) at 2.99 eV. That puts (+3/+2) 2.39 eV, (+2/+1) 1.83 eV, (+1/0) 1.27 eV and (0/−1) 0.15 eV below HSE06's conduction-band bottom.", "At a charge of +2, it has 4 C at 2.21 to 2.39 Å and 5 Si at 2.22 to 2.48 Å, where C had 4 Si at 1.89 Å (of which 1 Si is now 3.33 Å away), and lies 1.5 Å off the site. At a charge of +3, with one unpaired electron and 55% of the atoms' spin on one W, it has 4 C at 2.16 to 2.38 Å and 5 Si at 2.25 to 2.46 Å, where C had 4 Si at 1.89 Å (of which 1 Si is now 3.50 Å away), and lies 1.6 Å off the site. At a charge of +1, with one unpaired electron and 59% of the atoms' spin on one W, it has 5 Si at 2.23 to 2.71 Å and 4 C at 2.30 to 2.55 Å, where C had 4 Si at 1.89 Å (of which 1 Si is now 2.74 Å away), and lies 1.1 Å off the site. At a charge of 0, it has 4 Si at 2.21 to 2.65 Å and 4 C at 2.33 to 2.58 Å, where C had 4 Si at 1.89 Å, and lies 1.1 Å off the site. At a charge of −1, with one unpaired electron, it has 6 Si at 2.25 to 2.70 Å and 4 C at 2.35 to 2.53 Å, where C had 4 Si at 1.89 Å, and lies 1.1 Å off the site.", "The defect's own relaxation in DD-RSH-CAM gained 0.02 eV at +4, 0.01 eV at +3, 0.01 eV at +2, 0.02 eV at +1, 0.00 eV at 0, 0.01 eV at −1 and 0.01 eV at −2.", "At a charge of 0 the defect can capture a hole from the valence-band top, which frees 1.87 eV. The atoms then move, by 0.8 amu^½ Å in mass-weighted distance, and give 0.24 eV to phonons, so the emission peaks at 1.63 eV. Of that relaxation, 0.10 eV is the correction for the cell's size, mostly for the ions' polarisation beyond it. The motion and its forces are only those within the cell. By the forces that set off that motion, the phonons' mean energy is 87 meV, and so the Huang–Rhys factor is 2.8. That makes the band 0.34 eV wide at half its height in the cold, and 0.35 eV at 300 K. The two states' parabolas cross 2.8 eV up, which is the classical barrier to capture without light. Any error in DD-RSH-CAM's gap passes into these energies. Stiff modes rule the phonons' mean energy, so the Huang–Rhys factor is a lower bound. This isn't the light of a transition within W's own d or f shells, which wasn't calculated. This hybrid's light, as it's calculated here, wasn't checked against measurement.", "Where W has a partly filled d or f shell, its levels are less sure, since its starting structures and spins come from semilocal functionals, and a hybrid too can misplace such a shell."]}, "run_times": ["HSE06 single point, with a search for lower states, in our DFT code (96 atoms): 147 s on 8 vCPUs (AMD EPYC).", "HSE06 relaxation, with a search for lower states, in our DFT code (96 atoms): 65 s on 8 vCPUs (AMD EPYC).", "HSE06 band edges of the host in our DFT code, 2 runs (8 atoms): 6 to 9 s each on 16 vCPUs (AMD EPYC).", "HSE06 relaxation of the host's own cell in our DFT code (8 atoms): 11 s on 8 vCPUs (AMD EPYC).", "HSE06 relaxation, with a search for lower states, in our DFT code, 8 runs (96 atoms): 13 to 24 s each on one H200.", "DD-RSH-CAM single point, with a search for lower states, in our DFT code (96 atoms): 237 s on 8 vCPUs (AMD EPYC).", "DD-RSH-CAM relaxation, with a search for lower states, in our DFT code (96 atoms): 75 s on 8 vCPUs (AMD EPYC).", "DD-RSH-CAM band edges of the host in our DFT code, 2 runs (8 atoms): 7 to 9 s each on 16 vCPUs (AMD EPYC).", "DD-RSH-CAM relaxation of the host's own cell in our DFT code (8 atoms): 19 s on 8 vCPUs (AMD EPYC).", "DD-RSH-CAM relaxation, with a search for lower states, in our DFT code, 8 runs (96 atoms): 20 to 28 s each on one H200.", "HSE06 single point, with a search for lower states, in our DFT code (96 atoms): 14 s on one H200.", "DD-RSH-CAM single point, with a search for lower states, in our DFT code (96 atoms): 21 s on one H200.", "HSE06 single point of a reference in our DFT code, 2 runs (1 to 4 atoms): 16 s each on 8 vCPUs (AMD EPYC).", "r²SCAN single point, with a search for lower states, in our DFT code, 6 runs (96 atoms): 38 to 84 s each on 8 vCPUs (AMD EPYC, Intel Xeon).", "r²SCAN single point of a reference in our DFT code, 2 runs (1 to 4 atoms): 4 s each on 8 vCPUs (AMD EPYC).", "G₀W₀ of the host in our DFT code (8 atoms): 7 s on 16 vCPUs (AMD EPYC).", "G₀W₀ of a doped supercell in our DFT code, 2 runs (96 atoms): 141 to 144 s each on 16 vCPUs (AMD EPYC)."]}